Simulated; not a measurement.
{"formula": "KLaGeSe4", "space_group": "P2_1", "property": "Pockels effect", "method": {"name": "r²SCAN perturbation theory for χ⁽²⁾, the Raman tensors and the Born charges, and r²SCAN+rVV10 finite displacements for the vibrations at Γ, in a clamped cell at 0 K and at low optical frequency", "program": "The DFT code, with our own scripts for combining those by Veithen, Gonze and Ghosez's formula", "known_error": "In our tests on ten bulk crystals with gaps over 1.5 eV in r²SCAN, a main entry was typically 16% from the measured one and 0.6 to 1.3 times it, but three or four times off against films of AlN and GaN, and other entries were rougher."}, "notes": ["r is in Voigt's notation, with x along a, y along b and z normal to both. Symmetry gives the entries that aren't listed, and all change sign in the inverted crystal.", "Each largest value is over all polarisations of the light and directions of the field. The field's sense, which isn't given, is the one that makes r positive, and its parts' signs follow that.", "A field E changes the refractive index n by −n³rE/2.", "The electrons' and the ions' parts are given for the six largest entries only.", "The remaining notes are on the crystal's structure and ground state.", "The gap in r²SCAN+rVV10 is typically 20 to 30% too narrow, by our tests."], "structure": {"cell": {"a": 6.903, "b": 7.039, "c": 8.914, "beta": 107.88}, "sites": [["K", "2a", 0.2432, 0, 0.4375], ["La", "2a", 0.2673, 0.0075, 0.9447], ["Ge", "2a", 0.2837, 0.4773, 0.1867], ["Se", "2a", 0.0844, 0.4312, 0.9218], ["Se", "2a", 0.0863, 0.4733, 0.3558], ["Se", "2a", 0.4707, 0.7332, 0.7632], ["Se", "2a", 0.4889, 0.7506, 0.2236]], "relaxed_in": "r²SCAN+rVV10", "starting_structure": "a calculated one from the Materials Project"}, "values": {"largest_r_pm_per_V": 3.79, "largest_n3r_pm_per_V": 52.8, "largest_n3r_over_the_permittivity_along_the_field_pm_per_V": 4.09, "of_the_largest_r": {"light_polarised": "along b", "field": "along b", "electrons_part_pm_per_V": 2.42, "ions_part_pm_per_V": 1.37, "clamped_permittivity_along_the_field": 12.9, "vibrations_that_give_most": [{"frequency_cm-1": 128, "part_pm_per_V": 1.2, "kinetic_energy": "69% on Se and 24% on La"}, {"frequency_cm-1": 68, "part_pm_per_V": 0.57, "kinetic_energy": "67% on Se, 16% on Ge and 10% on K"}, {"frequency_cm-1": 123, "part_pm_per_V": -0.54, "kinetic_energy": "52% on Se, 25% on K and 21% on La"}]}, "r_pm_per_V": {"r22": -3.79, "r32": 1.8, "r52": -0.82, "r12": 0.8, "r61": 0.74, "r43": 0.67, "r41": 0.11, "r63": -0.1}, "electrons_parts_pm_per_V": {"r22": -2.42, "r32": 0.82, "r52": 0.06, "r12": 0.56, "r61": 0.56, "r43": 0.62}, "ions_parts_pm_per_V": {"r22": -1.37, "r32": 0.97, "r52": -0.88, "r12": 0.24, "r61": 0.18, "r43": 0.05}, "refractive_indices_for_light_polarised": {"at θ = 3° from z and φ = 0° from x": 2.097, "along b": 2.407, "at θ = 87° from z and φ = 180° from x": 2.417}}, "ground_state": {"method": "r²SCAN+rVV10", "program": "dft", "energy_above_hull_meV_per_atom": 0, "magnetic_order": "none"}, "notes_on_the_results": {"notes": ["The electrons' response keeps r²SCAN's own gap, which is about 2.0 eV on its k-mesh, though a mesh can miss the band edges. The cell is clamped, as above its acoustic resonances, so the part that a piezoelectric strain adds is left out.", "The product n³r is largest for about the same light and field as r.", "The ratio of n³r to the clamped permittivity along the field is largest for about the same light and field as r."]}, "run_times": {"this_property": ["r²SCAN DFPT Raman tensors and χ⁽²⁾ with their ground state (14 atoms, 48 k-points, 210-point k-mesh for the density and further k-points of its own for the field's response): 40 min on 16 vCPUs (Intel Xeon).", "r²SCAN+rVV10 finite-difference Γ-point phonons with their ground state (14 atoms, 36 k-points): 3.6 min on 16 vCPUs (AMD EPYC).", "r²SCAN DFPT permittivity and Born charges with their ground state (14 atoms, 36 k-points, 100-point k-mesh for the density and further k-points of its own for the field's response): 5.6 min on 16 vCPUs (Intel Xeon).", "Together these used 13 vCPU-hours."]}}